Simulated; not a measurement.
{"formula": "Mg3Pd2AuGa3", "space_group": "P-62m", "property": "Bader charges", "method": {"name": "r²SCAN, with Bader's analysis of the density", "program": "our DFT code", "known_error": "In our tests on over 100 crystals, our DFT code's and VASP's mean charges of an element differed by 0.01 e in the median, and by about 0.3 e at most, in perchlorates, where our DFT code's match a calculation with all the electrons."}, "notes": ["A Bader charge is not an oxidation state: in a salt it's usually smaller, and in an alloy it also counts how the atoms share the space.", "Our own script averages the atoms' charges, and gives any maximum of the density on a bond between two like atoms of a non-metal or metalloid to those atoms.", "Electrons between the atoms, as in an electride, count as an atom's unless the density has a maximum there.", "The values leave out spin–orbit coupling."], "structure": {"cell": {"a": 7.364, "c": 3.217}, "sites": [["Mg", "3f", 0.3812, 0, 0], ["Pd", "2d", "1/3", "2/3", 0.5], ["Au", "1a", 0, 0, 0], ["Ga", "3g", 0.7043, 0, 0.5]], "relaxed_in": "r²SCAN", "starting_structure": "a calculated one from the Open Quantum Materials Database"}, "values": {"mean_charges_e": {"Mg": 1.6, "Pd": -1.56, "Au": -1.43, "Ga": -0.08}, "mean_basin_volumes_Å3": {"Mg": 5.9, "Pd": 26.2, "Au": 25.5, "Ga": 18.4}}, "ground_state": {"method": "r²SCAN", "program": "our DFT code", "energy_above_hull_meV_per_atom": 47, "magnetic_order": "none"}, "run_times": {"this_property": ["Our DFT code, r²SCAN single point with Bader charges (9 atoms, 784 k-points): 37 s on 4 vCPUs (AMD EPYC)."]}}